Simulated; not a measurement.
{"formula": "Sr3Ag2Sn7", "space_group": "P2/m", "property": "optical response and colour of a metal", "method": {"name": "r²SCAN", "program": "dft", "known_error": "In our tests on 21 metals, its reflectance near 633 nm missed the measured one by 4 percentage points in the median, but by 19 to 28 in copper, TiN and AuAl₂, and in an earlier test by 38 in VN."}, "notes": ["The spectrum is that of independent particles, without local fields or spin–orbit coupling. The free electrons' damping isn't calculated, but taken as 0.1 eV. The transitions between bands are smeared by 0.1 eV, and their lifetimes, which would smooth peaks and dips, are left out.", "A reflectance is a flat surface's at normal incidence, and the colour is that of its mirror reflection in daylight. They and ε are means over polarisations. The film is free-standing and has that mean ε, and the sunlight is AM1.5G. The sphere is far smaller than the wavelength, and a value for a range is a mean over photon energy.", "The lowest plasmon is taken as the first energy at which ε₁ rises through zero with an ε₂ under 2, or under 5 if that zero is sharp. The strongest peak of energy loss can lie far higher. Over 8 eV ε₁ often grazes zero, so the plasmon can be many eV wide, and another zero could have counted. Its energy hasn't been tested against measurement.", "The remaining notes are on the crystal's structure and ground state.", "r²SCAN puts grey tin, the reference for Sn, about 0.1 eV per atom too far below white tin, the metal (against the real difference in Mehl et al., arXiv:2010.07168). So a metal's formation energy can be about 0.1 eV too high for each Sn atom, as our fit to measured intermetallics also finds, with a wide scatter. That changes its energy above the hull only where elemental Sn is a competing phase."], "structure": {"cell": {"a": 4.757, "b": 4.798, "c": 15.09, "beta": 99.05}, "sites": [["Sr", "1a", 0, 0, 0], ["Sr", "2n", 0.3189, 0.5, 0.6382], ["Ag", "2m", 0.1344, 0, 0.2667], ["Sn", "1e", 0.5, 0.5, 0], ["Sn", "2m", 0.2238, 0, 0.4473], ["Sn", "2m", 0.4163, 0, 0.8336], ["Sn", "2n", 0.0808, 0.5, 0.1654]], "relaxed_in": "r²SCAN", "starting_structure": "a calculated one from the Alexandria database"}, "values": {"unscreened_plasma_energy_of_free_electrons_eV": 3.49, "least_unscreened_plasma_energy_over_polarisations_eV": 2.2, "polarisation_of_plasmon_and_onset": "in the direction in which the crystal conducts best", "lowest_plasmon_eV": 11.98, "interband_onset_eV": null, "reflectance_percent": {"450 nm": 57, "550 nm": 58, "633 nm": 64, "650 nm": 65}, "permittivity_at_633_nm": {"ε1": -7.8, "ε2": 16}, "interband_ε2": {"0.5 eV": 102, "0.75 eV": 78, "1 eV": 42, "1.25 eV": 30, "1.5 eV": 22, "2 eV": 16, "3 eV": 12, "5 eV": 4.6}, "plasmonic_quality_−ε1/ε2_at_633_nm": 0.48, "colour_CIELAB": {"L*": 81, "a*": 4, "b*": 2, "C*": 4}, "sunlight_absorbed_by_an_opaque_piece_percent": 34, "daylight_through_a_10_nm_film_percent": 28, "width_of_hyperbolic_range_eV": 0.0, "absorption_of_a_small_sphere_in_water_um2_per_um3": {"400 to 700 nm": 19, "700 to 1350 nm": 4.0}, "mean_interband_ε2_from_800_to_2500_nm": 51}, "ground_state": {"method": "r²SCAN", "program": "dft", "energy_above_hull_meV_per_atom": 55, "magnetic_order": "none"}, "notes_on_the_results": {"notes": ["The free electrons' plasma energy is 3.49 eV (4.2 along a, 3.7 along b and 2.2 perpendicular to the ab plane). The plasmon is given for light polarised in the direction in which the crystal conducts best. With the transitions between bands, the lowest plasmon lies at 11.98 eV, where that polarisation's ε₁ rises through zero and ε₂, with the free electrons' part, is 0.38.", "For light polarised in the direction in which the crystal conducts best, the ε₂ of the transitions between bands is already over 1 at 0.3 eV, the lowest energy that is looked at, so no onset is given. A clear window, in which it stays under 1 just above the plasmon, is looked for only where the plasmon lies under 5 eV.", "At 633 nm, by axis, ε is −11 + 14i along a, −11 + 12i along b and −1.1 + 23i perpendicular to the ab plane. Depending on the polarisation, the reflectance runs from 57 to 68%, a contrast of 11 points.", "The absorption of a small sphere of it in water has no strong, clear peak between 0.5 and 5 eV, but rises to 115 μm² per μm³ by 5 eV. The sphere's plasmon needs ε₁ near −3.5 and a small ε₂.", "From 0.44 eV to 1.34 eV, ε₁ is negative for one polarisation and positive for another. But to count as hyperbolic it has to be larger in size than ε₂ in both, and no such range is 0.05 eV wide. Within that stretch it comes nearest at 1.00 eV, where ε is −48 + 46i along a and 13 + 36i perpendicular to the ab plane.", "The remaining notes are on the crystal's structure and ground state.", "The crystal's structure is within 0.1 Å of space group Cmmm."]}, "run_times": {"this_property": ["r²SCAN single point with independent-particle optics (12 atoms, 196 k-points, 192 bands, k·p interpolation between the k-points): 90 s on 16 vCPUs (AMD EPYC)."]}}